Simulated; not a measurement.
{"formula": "Sr3GeO", "space_group": "Pnma", "property": "point defect", "of": {"defect": "interstitial Sr"}, "method": {"name": "r²SCAN+rVV10 supercell at one k-point, searched from several starting structures in PBEsol, corrected for its size, and set against HSE06's band edges", "program": "VASP 6.6.1, with our DFT code for the band edges and the permittivity, and pydefect 0.10.1 for the correction", "known_error": "This sort of defect wasn't checked systematically, but donors' levels deeper than 0.1 eV were 0.4 eV from measured ones on average, and anion vacancies' 0.6 eV; formation energies were 0.5 eV off for Schottky and Frenkel pairs, nearly all in halides, and a like calculation of neutral oxygen vacancies was 0.8 eV off."}, "notes": ["Charges from +2 to 0 were calculated, in a supercell of 60 atoms whose images lie 10.1 Å apart. There, at one mean-value k-point, away from Γ, VASP relaxed six defect structures with PBEsol, and then, with r²SCAN+rVV10, the best at each charge that the defect held. A relaxation stops, often at its first step in the second functional, once it is predicted to gain under 4 meV more in the first or 8 meV in the second, and that gain is counted. One that runs out of steps may have up to 50 meV left. The size correction (after Kumagai and Oba) uses a static permittivity of 25 to 28 by axis.", "Only its likeliest places were calculated, so a lower one may have been missed. Only the nearest neighbours are listed, so longer bonds may be left out."], "caution": "Some of these results are doubtful; see the notes after them.", "values": {"stable_charges": null, "transition_levels": null, "formation_energy_with_fermi_level_at_valence_band_top_eV": null, "formation_energy_with_fermi_level_in_mid_gap_eV": null}, "structure": {"cell": {"a": 7.109, "b": 10.06, "c": 7.109}, "sites": [["Sr", "4c", 0.0073, 0.25, 0.0575], ["Sr", "8d", 0.2234, 0.0298, 0.7231], ["Ge", "4c", 0.4804, 0.25, -0.0045], ["O", "4a", 0, 0, 0]], "relaxed_in": "r²SCAN+rVV10", "starting_structure": "a measured one from the Crystallography Open Database"}, "ground_state": {"method": "r²SCAN+rVV10", "program": "our DFT code", "energy_above_hull_meV_per_atom": 0, "magnetic_order": "none"}, "notes_on_the_results": {"notes": ["The band edges are HSE06's, by our DFT code, 0.7 eV apart. Aligned by the mean electrostatic potential, HSE06's valence-band top lies 0.15 eV below r²SCAN+rVV10's, and its conduction-band bottom 0.06 eV above r²SCAN+rVV10's, whose gap is 0.52 eV with the supercell's settings. Unless it is said below, a deep level stays put while those edges move, so its depth changes by that edge's shift.", "The defect's levels aren't settled, since at a charge of +2 and +1 the whole cell rearranged. Started from the same rearrangement, the perfect supercell gains nothing that matters in PBEsol, so the rearrangement is the defect's own, and reaches too far for this cell.", "The study goes on without counting those runs of the defect, so none of the numbers below is settled. That leaves no calculated state at a charge of +2 and +1, though one there may be stable. It may lie far lower, so any formation energy below may be far too high, and any charge beyond those that were calculated is a guess. The states that are counted give no level in the gap. At a charge of 0 the electron has a wide orbital made of the band's own states, so that electron's energy is counted from the conduction-band bottom, and moves with it from r²SCAN to HSE06.", "At a charge of 0, it has 2 O at 2.62 to 2.67 Å, 3 Sr at 2.81 to 3.18 Å and 2 Ge at 2.91 to 3.10 Å, and one Sr atom has moved 1.1 Å away from it.", "Formation energy, not settled: 4.80 eV with the Fermi level in mid-gap (4.80 eV at the valence-band top and 4.80 eV at the conduction-band bottom), under the conditions of growth that favour the defect most, with a chemical potential, counted from the element at 0 K, of 0.00 eV for Sr, in equilibrium with elemental Sr. Under the conditions that favour it least, it costs 0.62 eV more.", "At a charge of +2, +1 and 0 at least one starting structure didn't settle, or rearranged the whole cell, and is left out. No run was made at a negative charge, since the search stops where PBEsol shows no level of the defect's own for more electrons, so such a state isn't ruled out.", "These further numbers aren't settled. States at a charge of +2 and +1 aren't counted, since the whole cell rearranged. If they are counted, then by r²SCAN+rVV10's own states, at +2, +1 and 0, (+2/+1) lies 0.08 eV below the conduction-band bottom. A carrier in a wide orbital is counted from its band edge there, and moves with it from r²SCAN to HSE06. The energy of so spread an electron depends on the cell. At its one k-point, the perfect crystal's lowest empty level lies 0.32 eV above the conduction-band bottom. The formation energy in mid-gap is then 3.97 eV, under the conditions of growth that favour the defect most.", "The remaining notes are on the crystal's structure and ground state.", "At its size, the gap in r²SCAN+rVV10 is typically 20 to 40% too narrow, by our tests, and can be under half the real one."]}, "run_times": {"this_property": ["Our DFT code, r²SCAN single point, 2 runs (20 atoms): 15 s (24 k-points) and 24 s (72 k-points) on 4 vCPUs (AMD EPYC).", "Our DFT code, r²SCAN single point with band energies (20 atoms, 54 k-points, bands at 74 k-points): 22 s on 16 vCPUs (AMD EPYC).", "Our DFT code, r²SCAN single point with band energies, 2 runs (20 atoms): 18 s (32 k-points, bands at 4 k-points) and 21 s (54 k-points, bands at 5 k-points) on 4 vCPUs (AMD EPYC).", "Our DFT code, HSE06 single point (20 atoms, 32 k-points): 92 s on 32 vCPUs (AMD EPYC).", "Our DFT code, r²SCAN DFPT Γ-point phonons, permittivity and Born charges with their ground state (20 atoms, 72 k-points): 42 min on 16 vCPUs (AMD EPYC).", "Our DFT code, r²SCAN DFPT permittivity and Born charges with their ground state (20 atoms, 294 k-points, further k-points of its own for the field's response): 8.3 min on 16 vCPUs (AMD EPYC).", "pydefect, finite-size charge corrections, 5 runs: 2 to 3 s each on 4 vCPUs (AMD EPYC), summing to 11 s.", "Its runs, timed or not, include those on the perfect crystal, and any on an element, but not those behind its hull of competing phases."]}}